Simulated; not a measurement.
{"formula": "La4GeCBi", "space_group": "Cmcm", "property": "orbital make-up of the electronic states", "method": {"name": "r²SCAN, with Löwdin's projections of the states", "program": "our DFT code", "known_error": "In our tests on 61 crystals, our DFT code and VASP agreed within 0.05 eV on a centre and 1 point on a share nine times in ten, but another choice of orbitals often changes a share by 10 to 60% of itself, and typically moves a centre by 0.1 eV, or by 0.3 for an early metal's d and 0.7 for a metal's p."}, "notes": ["Our DFT code projects the states on free atoms' orbitals, made orthogonal by Löwdin's method, and our own script averages over energy, so counts and shares are approximate.", "A shell's centre is the mean energy of the middle 80% of its filled states, over all its element's atoms, and its marks are the means around their 10% and 90% points. Its count includes its share of the bonds, so a formally empty shell has one too.", "Energies are from the Fermi level, and states are counted down to −12 eV, or −17 for La 5d, Ge 4s, Ge 4p, C 2p, Bi 6s and Bi 6p. A shell may have gaps between its marks, so its centre is a mean and needn't be a level. Weight in a distant band can pull a mark far out, and the centre too.", "Densities of states are of both spins, and are converged to about 5%, except beside narrow peaks and in dips. Those at the Fermi level are averaged over about 0.1 eV, so beside a steep edge they take in its tail.", "The rest of the states lies in shells that aren't named, such as most elements' outer s, or in no orbital, as between the atoms. Most metals' empty p shells aren't projected on, so their neighbours' counts and shares take in part of that weight.", "The d shell of La is wide enough to take in part of the neighbours' states, so its weight in the filled states and at the Fermi level can be too high.", "The f shell of La is empty in the free atom, so its count is mixed in from other states, and its weight in the filled states and at the Fermi level depends much on the projection.", "These states are calculated without spin–orbit coupling, which would split Bi 6p."], "caution": "The crystal's structure or ground state is in some doubt; see the notes after the results.", "structure": {"cell": {"a": 7.1, "b": 16.947, "c": 7.114}, "sites": [["La", "4c", 0, 0.0686, 0.25], ["La", "4c", 0, 0.4122, 0.25], ["La", "8d", 0.25, 0.25, 0], ["Ge", "4c", 0, 0.8857, 0.25], ["C", "4c", 0, 0.272, 0.25], ["Bi", "4c", 0, 0.6092, 0.25]], "relaxed_in": "r²SCAN", "starting_structure": "a calculated one from the Alexandria database"}, "values": {"filled_shells": {"La 5d": {"electrons_per_atom": 1.9, "centre_eV": null, "lower_mark_eV": null, "upper_mark_eV": -0.6}, "La 4f": {"electrons_per_atom": 0.2, "centre_eV": -1.67, "lower_mark_eV": -4.6, "upper_mark_eV": -0.5}, "Ge 4s": {"electrons_per_atom": 1.5, "centre_eV": -7.82, "lower_mark_eV": -8.0, "upper_mark_eV": -7.6}, "Ge 4p": {"electrons_per_atom": 3.2, "centre_eV": -1.64, "lower_mark_eV": -2.5, "upper_mark_eV": -1.0}, "C 2p": {"electrons_per_atom": 3.0, "centre_eV": -2.13, "lower_mark_eV": -3.3, "upper_mark_eV": -1.0}, "Bi 6s": {"electrons_per_atom": 1.6, "centre_eV": -11.09, "lower_mark_eV": -11.3, "upper_mark_eV": -10.9}, "Bi 6p": {"electrons_per_atom": 3.8, "centre_eV": -2.64, "lower_mark_eV": -3.4, "upper_mark_eV": -1.7}}, "states_at_the_fermi_level_per_eV_per_atom": 0.48, "mean_states_per_eV_per_atom_in_ranges_from_the_fermi_level": {"−1.5 to 0 eV": 0.47, "−0.3 to 0 eV": 0.37, "0 to 0.3 eV": 0.82, "0 to 1.5 eV": 2.12}, "shares_at_the_fermi_level_percent": {"La 5d": 78, "La 4f": 9, "Ge 4p": 4, "C 2p": 2, "Bi 6p": 1, "the rest": 5}, "states_at_the_fermi_level_per_eV_per_atom_of_its_element": {"La 5d": 0.65, "La 4f": 0.079, "Ge 4s": 0.007, "Ge 4p": 0.13, "C 2p": 0.082, "Bi 6s": 0.006, "Bi 6p": 0.049}}, "ground_state": {"method": "r²SCAN", "program": "our DFT code", "energy_above_hull_meV_per_atom": 89, "magnetic_order": "ferromagnetic", "kind_of_order_is_decided_in_this_method": false}, "notes_on_the_results": {"notes": ["Part of La 5d lies far down, among the s bands, which pull its lower mark down to −7.1 eV, and can pull its centre too, which comes out at −2.35 eV, so neither is given as a value.", "Within 1.5 eV of the Fermi level the density of states, per eV and atom and averaged over about 0.1 eV, is highest (5.67) at +1.30 eV. Within 1.5 eV of the Fermi level it is lowest (0.048) at −0.60 eV.", "The remaining notes are on the crystal's structure and ground state.", "The magnetic order is undecided, since a rougher run with opposed spins, which are slight within the atomic spheres, ended near or below parallel spins and wasn't followed up. DFT often gives a metal weak moments that the real one lacks, so this one's may not be real."]}, "run_times": {"this_property": ["Our DFT code, r²SCAN single point with density of states (14 atoms, 180 k-points, 900-point k-mesh for the density of states, spin-polarised): 4.0 min on 16 vCPUs (Intel Xeon)."]}}